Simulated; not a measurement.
{"formula": "NiMn2Te4", "space_group": "Fd-3m", "property": "band gap", "method": {"name": "HSE06, without phonons or spin–orbit coupling", "program": "dft", "known_error": "In our tests HSE06 left no gap in two magnets that are measured to have one of about 1 eV or more."}, "notes": ["The calculation keeps the crystal's symmetry, so it could miss a gap that needs orbitals or charges to order, or atoms to pair.", "The remaining notes are on the crystal's structure and ground state.", "r²SCAN can give a metal moments that are too large, or that the real one lacks, and can choose the wrong order."], "structure": {"origin_choice": 2, "cell": {"a": 11.194}, "sites": [["Ni", "8a", 0.125, 0.125, 0.125], ["Mn", "16d", 0.5, 0.5, 0.5], ["Te", "32e", 0.253, 0.253, 0.253]], "relaxed_in": "r²SCAN", "starting_structure": "a calculated one from the Alexandria database"}, "values": {"band_gap_eV": 0.0}, "ground_state": {"method": "r²SCAN", "program": "dft", "energy_above_hull_meV_per_atom": 68, "band_gap_eV": 0.0, "band_gap_with_spin_orbit_eV": 0.0, "magnetic_order": "ferrimagnetic"}, "notes_on_the_results": {"notes": ["It isn't counted as a half-metal in HSE06: the minority spin has a gap of 0.77 eV, but the Fermi level lies at or beyond its lower edge."]}, "run_times": {"this_property": ["HSE06 single point with band energies (14 atoms, 4×4×4 k-mesh, bands at 3 k-points, spin-polarised): 9.2 min on 16 vCPUs (AMD EPYC).", "HSE06 single point with band energies (14 atoms, 4×4×4 k-mesh, bands at 3 k-points, spin-polarised): 2.9 min on 32 vCPUs (AMD EPYC).", "PBEsol+U single point, 4 runs (14 atoms, 2×2×2 k-mesh, spin-polarised): 8 to 15 s each on 4 vCPUs (AMD EPYC), summing to 47 s.", "PBEsol+U search for the lowest filling of the orbitals (14 atoms, 2×2×2 k-mesh, spin-polarised, light settings): 11 s on 4 vCPUs (AMD EPYC).", "Together these used 4.1 vCPU-hours."]}}